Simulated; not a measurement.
{"material": "amorphous Al₅₂Hf₄₈ oxide", "nominal_atomic_percent": {"Al": 18.98, "Hf": 17.52, "O": 63.5}, "how_its_cells_were_made": "The learned potential PET-MAD-S 1.6 cooled 6 melts of about 100 atoms (starting temperature 4000 to 4400 K) at 88 to 97 K/ps, with its pressure corrected to DFT's, to 45% of their starting temperature, and then to 300 K in a few ps. VASP, in r²SCAN+rVV10 without spin, then relaxed each glass's atoms and volume at 0 K. Springs kept the hot anions from pairing. So fast a quench leaves more disorder than a real glass has, and the composition may really crystallise or unmix.", "cell": "Number 5 of 6. One cell's values scatter about the glass's.", "atoms_in_the_cell": {"Al": 18, "Hf": 17, "O": 61}, "structure": {"method": "A learned potential's quench, last relaxed in r²SCAN+rVV10 by our DFT code.", "cubic_cell_side_angstrom": 10.259, "positions_angstrom": {"Al": [[5.25, 9.36, 4.69], [0.98, 0.99, 4.25], [5.02, 2.33, 6.76], [0.93, 10.06, 9.51], [2.36, 3.56, 2.76], [4.82, 3.1, 9.87], [4.99, 8.55, 1.85], [1.12, 6.21, 2.26], [9.08, 1.86, 9.11], [3.84, 0.28, 0.03], [0.49, 3.95, 4.64], [6.48, 1.15, 3.05], [3.51, 0.64, 3.07], [4.1, 10.11, 7.39], [8.95, 6.28, 0.15], [8.37, 9.38, 4.43], [1.24, 1.64, 1.15], [7.18, 10.0, 7.6]], "Hf": [[1.55, 4.31, 9.71], [1.5, 2.38, 7.18], [2.87, 7.79, 4.87], [2.49, 7.62, 9.65], [6.29, 7.35, 9.4], [4.31, 5.61, 1.16], [0.06, 9.25, 6.7], [5.43, 4.32, 4.43], [0.44, 8.97, 2.48], [7.62, 9.86, 0.76], [0.26, 6.17, 7.28], [7.44, 6.91, 6.07], [7.39, 4.21, 7.96], [3.97, 5.2, 7.34], [7.85, 6.91, 2.73], [8.4, 2.15, 5.51], [7.46, 3.47, 1.42]], "O": [[5.82, 4.19, 0.65], [8.47, 10.14, 6.4], [2.37, 10.12, 4.17], [1.71, 7.57, 3.2], [0.78, 0.52, 7.85], [0.17, 1.64, 5.72], [8.33, 5.26, 1.62], [2.72, 3.7, 8.11], [1.07, 3.4, 1.24], [4.54, 6.28, 9.22], [5.72, 0.64, 7.14], [3.67, 6.18, 5.63], [1.34, 8.92, 0.67], [5.37, 3.47, 8.21], [3.91, 4.64, 2.94], [8.62, 5.29, 6.76], [9.1, 3.51, 4.28], [1.23, 4.92, 3.37], [4.16, 3.67, 5.86], [8.65, 9.02, 2.54], [6.71, 5.86, 4.23], [7.55, 5.76, 9.3], [8.12, 7.87, 0.2], [7.78, 0.81, 4.18], [3.77, 7.56, 0.99], [4.45, 8.23, 3.6], [3.85, 9.95, 1.66], [0.88, 8.46, 8.58], [6.64, 8.29, 7.68], [6.25, 3.0, 3.13], [9.92, 6.99, 1.73], [6.04, 5.64, 6.94], [2.21, 6.12, 8.23], [4.98, 0.78, 4.08], [7.56, 1.46, 1.6], [3.59, 9.32, 8.9], [2.22, 0.98, 10.07], [0.54, 0.78, 2.53], [7.9, 0.35, 9.08], [8.76, 7.37, 4.47], [9.97, 0.84, 0.11], [5.04, 1.44, 10.01], [1.71, 2.69, 4.23], [5.85, 9.07, 0.08], [4.09, 9.02, 6.04], [9.12, 7.68, 7.13], [8.45, 2.48, 7.5], [6.79, 8.68, 5.03], [1.24, 7.64, 6.09], [10.21, 5.68, 9.3], [10.2, 9.61, 4.57], [6.31, 9.69, 2.41], [8.08, 3.2, 9.81], [6.54, 3.05, 5.85], [0.84, 4.42, 6.3], [0.4, 2.89, 8.81], [2.94, 2.0, 2.16], [3.45, 4.0, 0.21], [2.04, 5.94, 0.78], [3.36, 1.41, 7.01], [6.02, 6.88, 1.68]]}}, "density": {"method": "The volume that VASP's r²SCAN+rVV10 gave after the learned potential's quench.", "known_error": "It was 4% from the measured density (root mean square) in 45 oxide glasses and dense films.", "g_per_cm3": 6.91}, "thermal_conductivity": {"method": "Calculated by the harmonic theory of Allen and Feldman, in r²SCAN+rVV10 without spin, by our plane-wave PAW DFT code. That relaxed the cell's atoms again at its volume, to 0.003 eV/Å, and found its force constants by perturbation theory, at 500 eV and Γ. They were interpolated to 4×4×4 wavevectors, with the long-ranged forces of the Born charges. A mode's diffusivity sums its couplings to the others by the heat flux, and we gave that sum's delta function a Gaussian's standard deviation of 1.4 meV, which is four spacings of the lower half of the modes. The modes have Bose–Einstein statistics, and the structure is frozen at every temperature. Anharmonicity, the long free paths of sound waves, any electrons' heat and a film's interfaces are left out.", "known_error": "It usually reads low, and it failed its check on films. For about 55 bulk oxide glasses at room temperature, it gave a median 0.8 of the measured value, and 0.65 to 1.1 for eight in ten. About a quarter of those were measured as diffusivities, which we multiplied by our own heat capacities. For 19 oxide and nitride films the median was 0.8 too, but that range was 0.5 to 1.6, and it predicted the changes between one laboratory's films no better than assuming none. In–Zn and In–Ga–Zn oxides read 0.45 to 0.75, and no oxide of Hf or Zr could be checked. Other temperatures are nearly unchecked, and the cold values can be much lower still, as Si₃N₄'s was at 100 K.", "at_300_k_w_per_m_k": 0.891, "along_x_y_and_z_at_300_k_w_per_m_k": [0.845, 0.911, 0.918], "by_temperature_w_per_m_k": {"100 K": 0.375, "150 K": 0.552, "200 K": 0.697, "250 K": 0.808, "300 K": 0.891, "400 K": 1.0, "500 K": 1.06, "600 K": 1.1}}, "dielectric_response": {"method": "Perturbation theory in r²SCAN+rVV10 by our DFT code, on a shifted 2×2×2 mesh, with the ions' part from the harmonic modes at Γ. One soft mode can dominate that part in a cell.", "known_error": "These weren't themselves checked against measurements. In 356 oxide cells both constants were a median 2% above those of a method in VASP, whose static constant erred by about 25% against measured oxides. That one was 1.6 to 1.8 times too high for five of nine films with much La or Zr, and only 0.4 to 0.6 of the four highest measured constants, those of Nb₂O₅, SrTa₂O₆, LaLuO₃ and a bismuth borate.", "electronic_dielectric_constant": 3.75, "static_dielectric_constant": 14.5, "mean_born_charges_e": {"Al": 2.93, "Hf": 4.82, "O": -2.21}}, "run_times": ["r²SCAN+rVV10 relaxation, perturbation theory with a field and Allen–Feldman sums in our DFT code (96 atoms): 553 s on 16 vCPUs (AMD EPYC)."]}